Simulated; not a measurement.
{"formula": "RbSrI2Br", "space_group": "P4/mmm", "property": "spin–orbit splittings at the band edges", "method": {"name": "r²SCAN with spin–orbit coupling", "program": "dft", "known_error": "In our tests on 11 semiconductors with no atom heavier than tellurium, r²SCAN's split-off energies were typically 5% under the measured ones (in Carrier and Wei, arXiv:cond-mat/0403409), while its gaps are usually too narrow, and its spin splittings have had only one test against measurement (Sakano et al., arXiv:1205.3005)."}, "notes": ["The bands, and so the gap, were made self-consistent with spin–orbit coupling, with no atom moved.", "The crystal has an inversion, which with time reversal keeps every level twofold, so no band's spins are split.", "The remaining notes are on the crystal's structure and ground state.", "The gap of a halide in r²SCAN+rVV10 is typically 25 to 35% too narrow, by our tests.", "With spin–orbit coupling a gap in r²SCAN+rVV10 is usually too narrow, so it needn't be nearer the real one than the gap without."], "structure": {"cell": {"a": 6.382, "c": 5.849}, "sites": [["Rb", "1a", 0, 0, 0], ["Sr", "1d", 0.5, 0.5, 0.5], ["I", "2e", 0, 0.5, 0.5], ["Br", "1c", 0.5, 0.5, 0]], "relaxed_in": "r²SCAN+rVV10", "starting_structure": "a calculated one from the Alexandria database"}, "values": {"r²SCAN_gap_without_the_coupling_eV": 4.13, "r²SCAN_gap_with_the_coupling_eV": 3.95, "valence_top_at": "A", "conduction_bottom_at": "Γ", "valence_spin_splitting_meV": 0, "valence_spin_splitting_coefficient_α_eV_Å": 0, "conduction_spin_splitting_meV": 0, "conduction_spin_splitting_coefficient_α_eV_Å": 0}, "ground_state": {"method": "r²SCAN+rVV10", "program": "dft", "energy_above_hull_meV_per_atom": 105, "magnetic_order": "none"}, "notes_on_the_results": {"notes": ["Without the coupling, the valence edge at A has three levels within 156 meV. With it, the second pair of levels there lies 218 meV lower than the first, and the third 541 meV lower. The closest fit to one threefold level has a split-off energy of 413 meV. That doesn't count as a value, since the fit misses one of the levels by 52 meV.", "Without the coupling, the conduction edge isn't a threefold level that lies clear of the other bands, so it gets no split-off energy."]}, "run_times": {"this_property": ["r²SCAN single point, 2 runs (5 atoms): 6 s (36 k-points) and 7 s (160 k-points) on 4 vCPUs (Intel Xeon).", "r²SCAN single point with band energies, 2 runs (5 atoms, 36 k-points): 5 s (bands at 6 k-points) and 15 s (bands at 55 k-points) on 4 vCPUs (Intel Xeon).", "r²SCAN+SOC single point with band energies (5 atoms, 36 k-points, with a search for the band edges over many further k-points): 12 s on 16 vCPUs (Intel Xeon).", "Together these used 5.4 vCPU-minutes."]}}